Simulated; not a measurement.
{"film": "RhAl", "face": "RhAl(110)", "precursor": "[RhCl(CO)2]2", "co_reactants": ["AlH(CH3)2"], "about": "A calculated cycle of thermal atomic layer deposition (ALD), in growth on one face of the film itself, so it says nothing of nucleation on another material. Its values are calculated, and use a measurement only where they say so. The precursor and the process may never have been tried, and volatility wasn't calculated. * marks an adsorbed species, (g) a gas and (s) a solid. Formulas show which atoms are joined, and no multiple bonds.", "caveat": "In rev-vdW-DF2's tests of this slab with Cl, CO and an adatom, a finer k-mesh than the energies' moved an energy of adsorption by up to 0.04 eV (2.3%), a wider cell (where the site was the same) by 0.009 eV (0.5%), and more held layers by 0.06 eV (3.7%), where the percentages are of those energies' mean size.", "series": ["Thermal ALD on RhAl(110) with AlH(CH3)2, in which the metal's precursor changes", "Thermal ALD on RhAl(110) from [RhCl(CO)2]2, in which the co-reactant changes", "Thermal ALD from [RhCl(CO)2]2 and AlH(CH3)2, in which the film or its face changes"], "conditions": "[RhCl(CO)2]2 at 10 Pa for 2 s, then AlH(CH3)2 at 100 Pa for 10 s, each followed by 5 s in vacuum. Single RhCl(CO)2 units are in equilibrium with larger molecules, which are taken to land as such units with no barrier. Single AlH(CH3)2 units are in equilibrium with larger molecules, which are taken to land as such units with no barrier.", "method": {"slab": "The slab was cut from the crystal at rev-vdW-DF2's lattice (a = 2.990 Å), and is 6.4 Å thick, with its lowest 50% of atoms held and Al and Rh outermost. In rev-vdW-DF2 it had the lowest surface energy of 8 endings of 5 low-index faces that aren't polar, each in its smallest cell, at chemical potentials midway between those of the film's equilibria with its two neighbouring solids.", "dft": "Plane-wave PAW DFT in our DFT code. Each adsorbed fragment and each step was calculated alone on a slab about 11 to 14 Å wide. Learned potentials proposed poses and paths, and rev-vdW-DF2 gave the structures and the adsorbates' harmonic vibrations. r²SCAN+rVV10, optB88-vdW and RPBE are single points on those. optB88-vdW is close kin to rev-vdW-DF2, so their agreement shows little. RPBE has no dispersion, and can leave a molecule unbound on those structures, which acts as a false barrier to its landing, so its kinetics means little for bulky precursors.", "network": "The steps were listed by rule: the loss of each ligand, the scissions of small fragments, chosen transfers of H and of ligands, and the ways to volatile products. A step outside that list may be faster. A metal complex or silane that any of our cycles doses is taken only in the pose in which it lands, even where a step makes it on the face. Some have a form that is lower by 0.2 to about 2 eV, so such a step can be far too slow. No step here joins C* to C2*, which can matter. The co-reactant by itself runs on all this cycle's steps, which depend on the precursor's ligands, so its own deposit, and whether growth counts as self-limited, can differ greatly between cycles on one face.", "rates": "Harmonic transition-state theory, on the adsorbates' own modes less a saddle's lowest, with those under 50 cm⁻¹ raised to that, and ideal gases with their full entropy. There's no tunnelling, and equivalent paths count once. Diffusion and a molecule's landing in its adsorbed state are assumed to have no barrier. An atom joins or leaves a solid, with no barrier, as a bare adatom. On a flat face a lone one usually lies well above the solid, so the last ligand may leave more easily at a real step or island. A metal atom can also do so with one of the face's O, as at a kink, and in a further run with one halogen. Either can give etching, which may or may not be real. Where DFT's layers of a compound film's own elements, or of Al or Zn, gather into islands, atoms also pass straight between those and the solids, which can speed etching as well as growth, though a step's values are a lone adatom's. Other atoms first have to leave theirs.", "simulation": "Our own mean-field rate equations, with 15 sites a nm² and nothing fitted to measurements, ran from the clean face for up to 100 cycles. Residues can go on building up for thousands, so even a growth that isn't marked as still changing may later fall, or stop. By-products never return, one with a metal, Si or B but no C or H leaves no faster than its vapour pressure in that functional allows (where it isn't also a reactant, and the calculated solids and 100 Pa of O2 can make it up; RPBE's is often many powers of ten above the others', and can give false etching), and the face keeps its structure. In a cycle, residues stay on top and block the face, and a solid that their chemical potentials favour is only noted. The precursor was also run by itself, on the steps that all its cycles on this face share, and once more with its metal's carbides, nitrides, oxides and phosphides free to grow and one atomic layer of the film within reach. Any carbon of its own can also become graphite, with no barrier, in a third such run, and in no other. In those three its own O, and its N except on a nitride, are crowded as its other fragments are. No other solid has a surface of its own, so the model can miss the growth of an oxide that ends a real window. The cycles ended sooner only where they repeated exactly, or were very slow to integrate. Any others are marked as still changing if their deposit varied by over 5% plus 0.005 atoms a nm² in the last 30, unless they swing. A swing's mean can depend on the time steps. The metal and each calculated compound of the film's two elements can grow, with no barrier to nucleation or to mixing, though a bare metal atom reaches a compound only through its pure solid, and one atomic layer of the earlier film can react in each cycle, or in the whole of a reactant's run by itself. Many windows rest on that depth. Bare foreign adatoms that are under 1e-20 a site name no solid, unless the face also holds islands of them, or bare carbon chains. A gas whose solids weren't calculated is assumed to have another halide's vapour pressure: RhCl3 takes RhI3's. In rev-vdW-DF2 at 300 °C, 37 pairs of one metal's like chlorides, bromides and iodides, of which at least one was under 100 Pa, differed by a mean 0.8 powers of ten (6% of the free energy of vaporisation), and Mo's and Rh's fluorides by up to 4.", "crowding": "A fragment's binding weakens as in DFT's layers of it, or of one with the same two or more atoms other than H, and steeply beyond the densest, which a small cell can make too sharp for a large ligand. Any other, and NH3, is raised by the layer's spreading pressure times its van der Waals footprint, and if it's volatile by at most its binding. Any attraction in DFT's layers is left out, unless single atoms gather into islands. A gas with a calculated vapour pressure counts as volatile above 1e-4 Pa, a sharp switch that can itself start or stop the growth. Only this cycle's own layers lend their curves, so another cycle on this face may crowd the same fragment differently. A molecule that may lie on top of the layer takes almost no room, so one that evaporates slowly can pile up past a layer. A metal complex's saddle is raised as its reactants are, and any other by the mean of its two sides. There are no hydrogen bonds between unlike species, so NH3 and H2O are hindered too much. In 5678 of our rev-vdW-DF2 calculations of a fragment or a saddle in a layer of another, made after this rule was chosen, the mean rise was 0.52 eV, and 0.80 eV by this rule, whose mean error was 0.50 eV (77% of the rises' mean size). 40% of those layers were of O, CO, Cl or F, and 75% on pure metals. A full layer can jam, since a step's products need their whole size in it, which can give a false lack of growth. Growth can be very sensitive to those sizes: making one residue 7% smaller cut one cycle's a hundredfold, and giving fragments that differ only in H their own sizes, in place of one, moved some onsets by over 200 K, in several functionals alike. The model also assumes that H crowds only H, that bare metal atoms crowd only each other, that a co-reactant's own O, N, halogen, Si, B, Al or Zn species crowd only each other (but for O beside a halide or oxide precursor), and that all the rest crowd each other. In DFT's layers those groups do crowd each other. The assumption stands in for a real layer's defects and for reactions on top of it, so the groups' amounts can add up to more than a real face holds. One further run has a single group."}, "checks_against_measurements": ["This model missed our pass mark against published processes (70% of each outcome right, and temperatures within 50 K, better than guessing their median and 75% in order). So did an earlier version, whose cases guided its changes. It ran at its own doses, on flat faces, and is fitted to no case, but wasn't built blind to any. Growth counted, self-limited or not, at any temperature that the paper tried, unless one foreign solid stayed favoured. The figures are rev-vdW-DF2's. Its new cases are too few for a pass. Of 6 processes that grew the metal, it grew it in 3, but all of those are just old cases with one more dose. In 6 that grew an oxide or a nitride, it grew no metal, but nothing else either. For 7 precursors, its temperatures of decomposition were a mean 219 K from the published ones (42% of the absolute temperature; +162 K with its sign), or 120 K (23%; +40 K) if their carbon can become graphite, against 85 K for guessing their median. Many of the published ones are only upper bounds, and one is disputed. On the old cases, which are no test of the changes, it grew the metal in 19 of the 24 that did (RPBE in 4, and rev-vdW-DF2 in 2 if every adsorbate crowds every other), and wrongly in 3 of the 11 that didn't. It was off by 78 K (16%; +58 K) in 18 lowest reported temperatures of growth, against 47 K for guessing, and by 267 K (50%; +255 K) in 8 of decomposition, or 126 K (24%; +37 K) with graphite, against 86 K. Temperatures outside 50 to 650 °C count as those ends, and without graphite 9 of the 15 precursors didn't decompose below 650 °C. Most of the processes that grew the metal burn the ligands of Ru, Rh or Ir, and none confirms the model's growth from a chloride, or of a silicide or an aluminide.", "Against the tabulated enthalpies of 26 whole reactions of 12 precursors (halides, carbonyls and RuO₄), for each molecule of precursor, the mean absolute error was 1.57 eV (47% of the mean size) in rev-vdW-DF2, 1.59 (47%) in r²SCAN+rVV10, 1.94 (57%) in optB88-vdW and 1.76 (52%) in RPBE. Every one was too far uphill in every method, so the methods' spread doesn't show this error. VASP repeated three of them in all but RPBE, and was a further 0.05 to 0.36 eV uphill (2% to 13% of the error). In rev-vdW-DF2, 93 differences between them of over 0.3 eV (5.1 on average) were 15% off, and 95% had the right sign. So rev-vdW-DF2 missed our pass mark (0.5 eV and 15%). For 3 that burn two precursors' ligands, the mean absolute error was 5.53 eV (8.9% of the mean size) in rev-vdW-DF2, 4.46 (7.1%) in r²SCAN+rVV10, 5.67 (9.1%) in optB88-vdW and 4.88 (7.8%) in RPBE. So rev-vdW-DF2 missed our pass mark (the same).", "Against 15 barriers of small molecules on Ru, Rh, Ir and NiAl, derived from measurements (three are those of functionals that match molecular beams, one of them RPBE), the mean absolute error was 0.41 eV (46% of the mean size) in rev-vdW-DF2, 0.50 (55%) in r²SCAN+rVV10, 0.35 (39%) in optB88-vdW and 0.16 (18%) in RPBE. On average rev-vdW-DF2 put the 7 from the gas 0.56 eV (77%) too low, the 5 splittings on the surface 0.29 eV (31%) too low and the 3 recombinations 0.28 eV (22%) too high. In rev-vdW-DF2, 29 differences between them of over 0.2 eV (0.87 on average) were 58% off, and 86% had the right sign. So rev-vdW-DF2 missed our pass mark (0.2 eV and 25%, with differences under 50% off and 85% right in sign). RPBE met it. Trends between faces are barely tested. No measured case had a halogen, a precursor or a large ligand, or was on Mo or a silicide.", "Against 9 binding energies of H, O and small molecules on Ru, Rh and Ir, derived from measurements, the mean absolute error was 0.33 eV (29% of the mean size) in rev-vdW-DF2, 0.49 (43%) in r²SCAN+rVV10, 0.33 (29%) in optB88-vdW and 0.29 (25%) in RPBE. In rev-vdW-DF2, all of them were too strong. RPBE's error is mostly that of NH₃ and two alkanes, which it binds too weakly or not at all. In rev-vdW-DF2, 7 differences between them of over 0.2 eV (0.61 on average) were 25% off, and 100% had the right sign. So rev-vdW-DF2 missed our pass mark (0.2 eV and 25%, with differences under 50% off and 85% right in sign). Trends between faces are barely tested. No measured case had a halogen, a precursor or a large ligand, or was on Mo or a compound."], "this_network": {"fragments": 66, "steps": {"with a saddle": 102, "with no saddle on their lowest proposed path": 4, "with an estimated top": 5, "dropped, since a fragment of theirs falls apart by itself": 1}, "layers": 15}, "how_steps_are_given": "Each functional's list is the reaction energy and the barrier (electronic, in eV), and log10 of the rate constant per second at 200, 300 and 400 °C. All are for the bare face, and count from reactants that lie apart, so crowding changes them. A rate is the constant times each reactant's coverage, and a landing's is for one site at its dose's pressure. The bonds and the prefactor are rev-vdW-DF2's, and the prefactor goes with the electronic barrier at 300 °C. The lists of fastest steps rank only scissions, chosen transfers and desorption, and not additions or most other reverse steps, which may be faster.", "cycle": {"simulation": "rev-vdW-DF2's at 175 °C", "outcome": "self-limited growth, off the film's composition, with solid C favoured", "its last cycle's balance for each Rh atom, to two figures, without traces but with side reactions, which an endless supply of gas can make huge": "0.49 [RhCl(CO)2]2(g) + 0.42 [AlH(CH3)2]2(g) + 0.049 AlH(CH3)2(g) → 0.056 RhAl(s) + 0.94 Rh(s) + 0.063 Al(CH3)3(g) + 0.58 Al(CH3)2Cl(g) + 0.2 Al(CH3)Cl2(g) + 2 CO(g) + 0.38 H2(g) + 0.22 CH4(g)", "route": "One closed route along that cycle's net flows, for one unit of Rh. Others run beside it, so its net reaction needn't be the balance.", "net": {"reaction": "1/2 [RhCl(CO)2]2(g) + 1/4 [AlH(CH3)2]2(g) → Rh(s) + 1/2 Al(CH3)Cl2(g) + 2 CO(g) + 1/2 CH4(g)", "electronic energy, and free energy at 200, 300 and 400 °C with each gas at 1 bar, in eV": {"rev-vdW-DF2": [-1.19, -1.5, -1.8], "r²SCAN+rVV10": [0.5, -1.08, -1.39, -1.69], "optB88-vdW": [-1.19, -1.5, -1.8], "RPBE": [0.42, -1.15, -1.46, -1.76]}, "by_other_methods": {"about": "Enthalpy at 298 K, partly from measurement. The gases and the solid's free atoms are in each method, in Gaussians, with rev-vdW-DF2's vibrations. The atoms condense by their elements' measured enthalpies of sublimation (CRC Handbook, 2000), and a compound forms from its elements in rev-vdW-DF2. It has no spin–orbit coupling, whose lowering of a heavy atom would put deposition further downhill. No rate or simulation uses it. Against the tabulated enthalpies of 12 reductions of gaseous halides and oxides by H₂, the mean absolute error was 0.46 eV (20% of the mean size) in ωB97M-V, 0.55 (23%) in ωB97M(2) and 0.35 (15%) in CCSD(T). So ωB97M-V missed our pass mark (0.5 eV and 15%). On the 26 reactions by which the slabs' methods were checked, the mean absolute error was 0.72 eV (21% of the mean size) in ωB97M-V, 0.85 (25%) in ωB97M(2) and 0.32 (9.4%) in CCSD(T). On the 3 that burn ligands, the mean absolute error was 1.68 eV (2.7% of the mean size) in ωB97M-V, 1.68 (2.7%) in ωB97M(2) and 0.32 (2.1%) in CCSD(T) (on the 1 that gave a value). No scored case had Rh or Ir.", "enthalpy_at_25_°C_eV": {"ωB97M-V": -0.71, "ωB97M(2)": -0.11}}}, "doses": [{"dose": "[RhCl(CO)2]2", "sum": "1/2 [RhCl(CO)2]2(g) + 1/2 Al(CH3)* → Rh(s) + 1/2 Al(CH3)Cl2(g) + 2 CO(g)", "steps": [{"step": "[RhCl(CO)2]2(g) → 2 RhCl(CO)2*", "times": "1/2", "rev-vdW-DF2": [-4.29, 0.0, 3.6, 3.6, 3.5], "r²SCAN+rVV10": [-4.77, 0.0, 3.6, 3.6, 3.5], "optB88-vdW": [-4.15, 0.0, 3.6, 3.6, 3.5], "RPBE": [-1.92, 0.0, 3.6, 3.5, 2.6]}, {"step": "RhCl(CO)2* → Rh(CO)2* + Cl*, with no saddle by assumption", "note": "Many starts of RhCl(CO)2* fell apart as they relaxed on the learned potential PET-MAD, so the simulation lets it split and rejoin with no saddle, beside any path that has one. DFT didn't test that.", "reaction_energy_eV": {"rev-vdW-DF2": -0.73, "r²SCAN+rVV10": -0.78, "optB88-vdW": -0.73, "RPBE": -0.74}}, {"step": "Rh(CO)2* → Rh(CO)* + CO*", "rev-vdW-DF2": [0.37, 0.65, 6.3, 7.5, 8.4], "r²SCAN+rVV10": [0.34, 0.61, 6.8, 8.0, 8.8], "optB88-vdW": [0.32, 0.63, 6.5, 7.7, 8.5], "RPBE": [0.16, 0.62, 6.7, 7.8, 8.6], "bonds_at_the_saddle": "Rh–C 2.63 Å", "log10_prefactor": 13.3}, {"step": "Rh(CO)* → Rh* + CO*", "rev-vdW-DF2": [0.17, 0.42, 8.1, 8.8, 9.4], "r²SCAN+rVV10": [0.16, 0.38, 8.6, 9.2, 9.7], "optB88-vdW": [0.18, 0.46, 7.7, 8.5, 9.1], "RPBE": [0.15, 0.56, 6.6, 7.6, 8.4], "bonds_at_the_saddle": "Rh–C 2.50 Å", "log10_prefactor": 12.6}, {"step": "Al(CH3)* + Cl* → Al(CH3)Cl*", "times": "1/2", "rev-vdW-DF2": [0.06, 0.14, 10.9, 11.2, 11.4], "r²SCAN+rVV10": [0.17, 0.2, 10.3, 10.6, 10.9], "optB88-vdW": [-0.01, 0.1, 11.4, 11.5, 11.7], "RPBE": [-0.04, 0.1, 11.3, 11.5, 11.6], "bonds_at_the_saddle": "Al–Cl 2.71 Å", "log10_prefactor": 12.4}, {"step": "Al(CH3)Cl* + Cl* → Al(CH3)Cl2*", "times": "1/2", "note": "Its lowest proposed path had no saddle. Any further barrier is the height of a pose on that path over the lowest one.", "rev-vdW-DF2": [0.07, 0.09, 12.2, 12.4, 12.6], "r²SCAN+rVV10": [0.06, 0.06, 12.3, 12.5, 12.7], "optB88-vdW": [0.06, 0.09, 12.4, 12.6, 12.7], "RPBE": [0.1, 0.14, 11.9, 12.2, 12.4], "log10_prefactor": 13.2}, {"step": "Al(CH3)Cl2* → Al(CH3)Cl2(g)", "times": "1/2", "rev-vdW-DF2": [1.82, 1.82, -1.9, 1.3, 3.5], "r²SCAN+rVV10": [2.07, 2.07, -4.5, -0.9, 1.7], "optB88-vdW": [1.8, 1.8, -1.6, 1.5, 3.7], "RPBE": [0.76, 0.76, 9.4, 10.7, 11.5], "log10_prefactor": 17.3}, {"step": "CO* → CO(g)", "times": "2", "rev-vdW-DF2": [1.88, 1.88, -3.6, -0.3, 2.0], "r²SCAN+rVV10": [2.06, 2.06, -5.5, -1.9, 0.7], "optB88-vdW": [1.81, 1.81, -2.9, 0.3, 2.5], "RPBE": [1.52, 1.52, 0.2, 2.9, 4.7], "log10_prefactor": 16.3}, {"step": "Rh* → Rh(s)", "reaction_energy_eV": {"rev-vdW-DF2": -1.04, "r²SCAN+rVV10": -1.07, "optB88-vdW": -0.93, "RPBE": -0.76}}]}, {"dose": "AlH(CH3)2", "sum": "1/4 [AlH(CH3)2]2(g) → 1/2 Al(CH3)* + 1/2 CH4(g)", "steps": [{"step": "[AlH(CH3)2]2(g) → 2 AlH(CH3)2*", "times": "1/4", "rev-vdW-DF2": [-3.31, 0.0, 4.8, 4.4, 2.9], "r²SCAN+rVV10": [-3.69, 0.0, 4.9, 4.8, 4.2], "optB88-vdW": [-3.16, 0.0, 4.8, 4.5, 3.1], "RPBE": [-2.02, 0.0, 4.7, 3.1, 1.5]}, {"step": "AlH(CH3)2* → Al(CH3)2* + H*", "times": "1/2", "rev-vdW-DF2": [0.02, 0.05, 12.3, 12.4, 12.4], "r²SCAN+rVV10": [-0.07, 0.05, 13.0, 13.1, 13.1], "optB88-vdW": [0.12, 0.12, 11.2, 11.4, 11.6], "RPBE": [0.13, 0.13, 11.1, 11.4, 11.6], "bonds_at_the_saddle": "Al–H 2.67 Å", "log10_prefactor": 12.8}, {"step": "Al(CH3)2* → Al(CH3)* + CH3*", "times": "1/2", "rev-vdW-DF2": [-0.3, 10.3, 10.7, 11.0], "r²SCAN+rVV10": [-0.35, 0.29, 9.8, 10.3, 10.7], "optB88-vdW": [0.2, 10.8, 11.2, 11.4], "RPBE": [10.3, 10.7, 11.0], "bonds_at_the_saddle": "Al–C 2.70 Å", "log10_prefactor": 12.9}, {"step": "CH3* + H* → CH4*", "times": "1/2", "rev-vdW-DF2": [-0.16, 0.65, 6.6, 7.9, 8.8], "r²SCAN+rVV10": [0.01, 0.78, 5.1, 6.7, 7.8], "optB88-vdW": [-0.31, 0.62, 6.9, 8.2, 9.1], "RPBE": [-0.58, 0.51, 8.0, 9.1, 9.8], "bonds_at_the_saddle": "C–H 1.60 Å", "log10_prefactor": 13.6}, {"step": "CH4* → CH4(g)", "times": "1/2", "rev-vdW-DF2": [0.12, 0.12, 11.4, 11.4, 11.4], "r²SCAN+rVV10": [0.15, 0.15, 11.1, 11.2, 11.2], "optB88-vdW": [0.16, 0.16, 11.0, 11.1, 11.1], "RPBE": [-0.07, 0.0, 13.0, 13.1, 12.8], "log10_prefactor": 12.5}]}]}, "competing_reactions": {"fastest_steps_of_each_reactant_and_ligand": {"RhCl(CO)2*": [{"step": "RhCl(CO)2* → Rh(CO)2* + Cl*, with no saddle by assumption", "values": "as above"}, {"step": "RhCl(CO)2* → Rh(CO)2* + Cl*", "note": "Its lowest proposed path had no saddle. Any further barrier is the height of a pose on that path over the lowest one.", "rev-vdW-DF2": [-0.73, 0.14, 12.1, 12.4, 12.7], "r²SCAN+rVV10": [-0.78, 0.1, 12.5, 12.8, 13.0], "optB88-vdW": [-0.73, 0.14, 12.1, 12.4, 12.7], "RPBE": [-0.74, 0.09, 12.5, 12.8, 13.0], "log10_prefactor": 13.6}, {"step": "RhCl(CO)2* + Al(CH3)2* → Al(CH3)2Cl* + Rh(CO)2*", "rev-vdW-DF2": [-0.81, 0.3, 11.5, 12.0, 12.4], "r²SCAN+rVV10": [-0.76, 0.46, 9.8, 10.6, 11.2], "optB88-vdW": [-0.88, 0.1, 13.0, 13.1, 13.1], "RPBE": [-0.87, 0.13, 13.0, 13.1, 13.1], "bonds_at_the_saddle": "Rh–Cl 2.76 Å, Al–Cl 3.70 Å", "log10_prefactor": 14.6}, {"step": "RhCl(CO)2* → RhCl(CO)2(g)", "rev-vdW-DF2": [3.34, 3.34, -16.7, -10.6, -6.4], "r²SCAN+rVV10": [3.7, 3.7, -20.5, -13.8, -9.1], "optB88-vdW": [3.29, 3.29, -16.1, -10.2, -6.0], "RPBE": [1.86, 1.86, -1.0, 2.3, 4.6], "log10_prefactor": 18.7}], "AlH(CH3)2*": [{"step": "AlH(CH3)2* → Al(CH3)2* + H*", "values": "as above"}, {"step": "AlH(CH3)2* → AlH(CH3)* + CH3*", "note": "Its top isn't a converged saddle, but is held where a learned potential's was.", "rev-vdW-DF2": [-0.19, 9.4, 9.8, 10.1], "r²SCAN+rVV10": [-0.35, 0.14, 10.4, 10.7, 10.9], "optB88-vdW": [-0.06, 0.29, 8.9, 9.4, 9.8], "RPBE": [-0.05, 0.38, 7.9, 8.6, 9.1], "log10_prefactor": 11.9}, {"step": "RhCl(CO)2* + AlH(CH3)2* → AlH(CH3)2Cl* + Rh(CO)2*", "rev-vdW-DF2": [-0.78, 9.0, 9.7, 10.3], "r²SCAN+rVV10": [-0.85, 0.44, 8.5, 9.3, 9.9], "optB88-vdW": [-0.74, 0.3, 10.0, 10.6, 11.0], "RPBE": [-0.72, 0.37, 9.2, 9.9, 10.4], "bonds_at_the_saddle": "Rh–Cl 2.60 Å, Al–Cl 3.04 Å", "log10_prefactor": 13.2}, {"step": "AlH(CH3)2* → AlH(CH3)2(g)", "rev-vdW-DF2": [2.43, 2.43, -8.3, -4.0, -1.0], "r²SCAN+rVV10": [2.72, 2.72, -11.4, -6.5, -3.1], "optB88-vdW": [2.36, 2.36, -7.6, -3.4, -0.5], "RPBE": [1.69, 1.69, -0.5, 2.5, 4.6], "log10_prefactor": 17.4}], "CO*": [{"step": "CO* → CO(g)", "values": "as above"}, {"step": "CO* → C* + O*", "rev-vdW-DF2": [1.41, 2.69, -16.0, -11.1, -7.7], "r²SCAN+rVV10": [1.41, 2.88, -17.9, -12.7, -9.0], "optB88-vdW": [1.26, 2.67, -15.8, -10.9, -7.5], "RPBE": [1.98, 3.08, -20.1, -14.5, -10.6], "bonds_at_the_saddle": "C–O 1.78 Å", "log10_prefactor": 12.6}], "CH3*": [{"step": "CH3* → CH2* + H*", "rev-vdW-DF2": [0.26, 0.64, 7.1, 8.1, 8.9], "r²SCAN+rVV10": [0.29, 0.7, 6.5, 7.6, 8.4], "optB88-vdW": [0.32, 0.71, 6.4, 7.5, 8.4], "RPBE": [0.34, 0.7, 6.5, 7.7, 8.5], "bonds_at_the_saddle": "C–H 1.73 Å", "log10_prefactor": 13.8}, {"step": "CH3* → CH3(g)", "rev-vdW-DF2": [1.93, 1.93, -3.2, 0.2, 2.5], "r²SCAN+rVV10": [1.9, 1.9, -2.9, 0.4, 2.7], "optB88-vdW": [1.83, 1.83, -2.2, 1.0, 3.3], "RPBE": [1.36, 1.36, 2.9, 5.2, 6.8], "log10_prefactor": 17.1}]}, "the_precursor_alone": {"about": "One dose and purge of the precursor on the clean face at 400 °C, in rev-vdW-DF2's simulation.", "gases_given_off_less_taken_up_per_nm2": {"CO(g)": 350, "RhCl(CO)2(g)": -160, "Cl2(g)": 72, "AlCl3(g)": 7.5, "[RhCl(CO)2]2(g)": -5.4}, "left_on_each_nm2": {"Cl*": 7.8, "Rh*": 0.53}, "doubt": "For its gases to leave at 400 °C, the model's crowding has to weaken their binding: Cl2's by at least 2.0 eV. On a real face they may stay, or react in another way.", "one_of_its_routes": "RhCl(CO)2(g) → Rh(s) + 1/2 Cl2(g) + 2 CO(g)", "steps": [{"step": "RhCl(CO)2(g) → RhCl(CO)2*", "rev-vdW-DF2": [-3.34, 0.0, -1.6, 0.5, 2.0], "r²SCAN+rVV10": [-3.7, 0.0, -2.8, -0.5, 1.1], "optB88-vdW": [-3.29, 0.0, -1.8, 0.4, 1.8], "RPBE": [-1.86, 0.0, 1.5, 3.0, 3.6]}, {"step": "RhCl(CO)2* → RhCl(CO)* + CO*", "rev-vdW-DF2": [-0.68, 0.19, 11.0, 11.3, 11.6], "r²SCAN+rVV10": [-0.71, 0.21, 10.8, 11.2, 11.4], "optB88-vdW": [-0.7, 0.18, 11.1, 11.5, 11.7], "RPBE": [-0.82, 0.19, 11.0, 11.3, 11.6], "bonds_at_the_saddle": "Rh–C 2.32 Å", "log10_prefactor": 13.0}, {"step": "RhCl(CO)* → RhCl* + CO*", "rev-vdW-DF2": [0.57, 0.88, 3.8, 5.4, 6.5], "r²SCAN+rVV10": [0.54, 0.84, 4.2, 5.7, 6.8], "optB88-vdW": [0.56, 0.89, 3.6, 5.3, 6.4], "RPBE": [0.47, 0.93, 3.2, 4.9, 6.2], "bonds_at_the_saddle": "Rh–C 2.59 Å", "log10_prefactor": 13.1}, {"step": "RhCl* → Rh* + Cl*", "rev-vdW-DF2": [-0.08, 0.11, 11.4, 11.6, 11.8], "r²SCAN+rVV10": [-0.1, 0.11, 11.5, 11.7, 11.8], "optB88-vdW": [-0.09, 0.1, 11.5, 11.7, 11.8], "RPBE": [-0.07, 0.12, 11.4, 11.6, 11.7], "bonds_at_the_saddle": "Rh–Cl 2.81 Å", "log10_prefactor": 12.6}, {"step": "CO* → CO(g)", "times": "2", "values": "as above"}, {"step": "2 Cl* → Cl2(g)", "times": "1/2", "note": "No minimum was found for Cl2*, whose pieces stand for it.", "rev-vdW-DF2": [4.26, 4.26, -29.3, -21.6, -16.1], "r²SCAN+rVV10": [4.77, 4.77, -34.7, -26.0, -19.9], "optB88-vdW": [4.27, 4.27, -29.4, -21.6, -16.2], "RPBE": [3.41, 3.41, -20.3, -14.1, -9.8], "log10_prefactor": 15.9}, {"step": "Rh* → Rh(s)", "values": "as above"}]}, "by_thermodynamics": {"about": "Each reactant's most favourable overall reaction by itself or with the film, whatever its rate, among the calculated solids and this network's gases, by rev-vdW-DF2's free energy at 300 °C.", "[RhCl(CO)2]2": {"reaction": "10/3 RhAl(s) + [RhCl(CO)2]2(g) → 4/3 Al2O3(s) + 2/3 AlCl3(s) + 16/3 Rh(s) + 4 C(s)", "electronic energy, and free energy at 200, 300 and 400 °C with each gas at 1 bar, in eV": {"rev-vdW-DF2": [-11.15, -9.18, -8.78, -8.38], "r²SCAN+rVV10": [-11.87, -9.9, -9.5, -9.11], "optB88-vdW": [-11.95, -9.98, -9.58, -9.19], "RPBE": [-6.23, -4.26, -3.86, -3.46]}, "agreement": "The functionals agree on the sign at 300 °C, where they differ by up to 5.72 eV, or 72% of its mean size."}, "AlH(CH3)2": {"reaction": "4/9 RhAl(s) + AlH(CH3)2(g) → 2/9 Rh2Al5(s) + 1/12 Al4C3(s) + 7/4 CH4(g)", "electronic energy, and free energy at 200, 300 and 400 °C with each gas at 1 bar, in eV": {"rev-vdW-DF2": [-1.83, -1.83, -1.86, -1.87], "r²SCAN+rVV10": [-1.99, -1.99, -2.01, -2.03], "optB88-vdW": [-1.73, -1.73, -1.75, -1.77], "RPBE": [-1.73, -1.73, -1.75, -1.77]}, "agreement": "The functionals agree on the sign at 300 °C, where they differ by up to 0.26 eV, or 14% of its mean size."}}, "decomposition_in_the_gas": {"method": "Single points in Gaussian bases in our DFT code, on PBE0-D3(BJ) structures, for the single steps that a search with the learned potential OrbMol-v2 found likeliest. Saddles have transition-state theory's rates, and bonds that break without one a ceiling, from rejoining at every collision. The rates are for 10 Pa of the vapour in 100 Pa of N2, and are forward ones alone, so less is lost where the products rejoin. Surfaces, chains and routes of several steps aren't counted, and can be far faster. Against 5 measured rates of silanes' and aluminium alkyls' eliminations at high pressure, the rates were off by a mean factor of 18.1 in ωB97M-V, 19.8 in PBE0-D3(BJ) and 86.0 in r²SCAN-D4. As free-energy barriers, in ωB97M-V, 8 differences between them of over 0.2 eV (0.68 on average) were 29% off, and 100% had the right sign. So ωB97M-V missed our pass mark (tenfold, with differences under 50% off and 85% right in sign). No transition metal's rate was checked, nor the slowing at low pressure. These rates aren't in the simulation.", "[RhCl(CO)2]2": {"fastest_at_400_°C": "Rh2Cl2(CO)4 → Rh2Cl2(CO)3 + CO", "log10 of a ceiling on the calculated channels' forward rate per second at 200, 300 and 400 °C": {"ωB97M-V": [-3.2, 0.6, 3.3], "PBE0-D3(BJ)": [-6.4, -2.0, 1.1], "r²SCAN-D4": [-8.6, -3.8, -0.5], "ωB97M(2)": [-6.1, -1.8, 1.2]}, "notes_on_the_results": {"doubts": ["The splitting of Rh2Cl2(CO)4 isn't counted as decomposition. In ωB97M-V, under 0.1% of the formula units in 10 Pa are single RhCl(CO)2 at 100 °C, and 0.156% at 400 °C. The total lacks their reactions with each other, and the oligomers' own channels, but for a neutral ligand's loss."]}}, "AlH(CH3)2": {"fastest_at_400_°C": "AlH(CH3)2 → AlH(CH3) + CH3", "log10 of a ceiling on the calculated channels' forward rate per second at 200, 300 and 400 °C": {"ωB97M-V": [-20.9, -14.0, -9.5], "PBE0-D3(BJ)": [-19.9, -12.5, -7.8], "r²SCAN-D4": [-18.8, -11.5, -6.9], "ωB97M(2)": [-21.1, -13.9, -9.3], "CCSD(T)": [-20.2, -13.2, -8.7]}, "notes_on_the_results": {"doubts": ["The splitting of Al2H2(CH3)4 or Al3H3(CH3)6 isn't counted as decomposition. In ωB97M-V, under 0.1% of the formula units in 10 Pa are single AlH(CH3)2 at 100 °C, and 99.9% at 400 °C. The total lacks their reactions with each other, and the oligomers' own channels."]}}}}, "simulated_growth": {"about": "Simulated every 25 °C. Growth is the metal's atoms a nm² in the last cycle, and counts from 0.15. It's unlimited, as in chemical vapour deposition, if it's over 30 or if a dose of the precursor by itself still deposits over a quarter as much after 200 to 1,900 s of it, on the shared steps, which lack any traps or routes that this cycle's add. That deposit may then still be changing, by tenfold or more. What one reactant deposits otherwise is named at about that share, and etching is a net loss of the metal. Such rates assume an endless supply of gas. Self-limited growth needn't be saturated, since the cycle may clear the residues that stop a reactant by itself. A window is where growth is self-limited, the metal's share of the deposit is within 9 at.% of the film's, the precursor doesn't go on depositing with its residues, and no foreign solid is named. One is named only if it's favoured at the end of every dose (in unlimited growth, of the precursor's), among the elements and the incomplete set of compounds, nearly all binary, that were calculated. The face also has to hold over one atom a nm² of each of its foreign elements, even if only in whole ligands, so a solid may be favoured within a window too. Of several, the one that gains most for each of its atoms is named, though another may be more stable. Where the cycles swing, and no solid passes that test in all of them, one that passes it in over half of them is named. All four functionals put every checked deposition from a halide, a carbonyl or RuO4 too far uphill, by about half of its enthalpy's mean size, so a lack of growth, or etching, may be false even where they agree.", "doubt": "Any metal from the precursor by itself grows at this compound face's rates, though it would soon cover the face, so such growth may be false. The precursor's carbon has no sink in the model's main runs, so any that stays shuts the face, and limits the growth by assumption. A lack of deposition by the precursor alone, or a window's upper end, is therefore no sign that it's stable. In the other limit, if its carbon can also become graphite with no barrier, which may be too easy, the precursor alone first goes on depositing at 250 °C in rev-vdW-DF2. Only bare C atoms and chains become graphite, so any other fragments can jam the face, and delay that by over 100 K. RhCl3 (which is assumed to be as volatile as RhI3) leaves as fast as its vapour pressure in the model allows at 475 to 575 °C in rev-vdW-DF2; 550 to 650 °C in r²SCAN+rVV10; 525 to 600 °C in optB88-vdW. That rate is an upper bound, and the pressure can be several powers of ten off, so any etching, onset or end of growth there is unsure. In rev-vdW-DF2 at 325 to 375 °C a dose converts or removes nearly all of the main solid in the one layer within reach, so with a deeper reach it might go on.", "rev-vdW-DF2": {"outcomes": {"50 to 75 °C": "no growth of RhAl, with solid C favoured", "100 °C": "self-limited growth, with solid C favoured", "125 to 250 °C": "self-limited growth, off the film's composition, with solid C favoured", "275 to 300 °C": "growth, with solid C favoured; the co-reactant by itself, from the clean face, goes on depositing its own metal", "325 to 375 °C": "unlimited growth, off the film's composition, with solid C favoured; a dose converts or removes nearly all of the main solid within reach, so the amounts may depend on that assumed depth; the co-reactant by itself, from the clean face, goes on depositing its own metal", "400 to 650 °C": "unlimited growth, off the film's composition, with solid C favoured; the co-reactant by itself, from the clean face, goes on depositing its own metal"}, "°C": [100, 150, 200, 250, 300, 350, 400], "Rh in a cycle": [1.1, 5.1, 16, 17, 29, 92, 140], "Al in a cycle": [1.6, 1.2, 3.0, 29, 310, 2400], "Rh from the precursor alone, with no sink for its carbon": [0, 0, 0.0068, 0.15, 1.6, 18, 150], "Rh from the precursor alone, if its residues can form solids, and its carbon graphite, with no barrier": [0, 0, 0.0068, 0.15, 1.6, 18, 150], "atoms from AlH(CH3)2 alone, in one dose after a long exposure of the clean face": [0, 0, 0.11, 2.3, 34, 330, 2400], "C left in broken ligands by its first dose": [0, 0, 0, 0, 0, 0, 0], "at_75_°C_where_the_cycles_give_no_growth": {"left_on_each_nm2": {"Al(CH3)*": 7.9, "Rh(CO)2*": 3.4, "CO*": 0.16, "H*": 0.087}, "most_limiting_step": "Rh(CO)* → Rh* + CO*, in the dose and purge of AlH(CH3)2. Its barrier on the bare face is 0.42 eV. Made ten times faster both ways, it raises the growth a few cycles later from 0.13 to 0.38, the most of 23 tried that pile up no residue. Over the last 20 of 200 more cycles the mean growth is 0.38 with that haste, and 0.13 without. It makes a bare adatom, which real growth may not need."}}, "r²SCAN+rVV10": {"°C": [100, 150, 200, 250, 300, 350, 400], "Rh in a cycle": [0.71, 9.0, 18, 18, 17, 29, 65], "Al in a cycle": [2.4, 0.6, 0.63, 4.5, 34, 310], "Rh from the precursor alone, with no sink for its carbon": [0, 0.013, 0, 0.028, 0.18, 2.2, 21], "Rh from the precursor alone, if its residues can form solids, and its carbon graphite, with no barrier": [0, 0.013, 0, 0.028, 0.18, 2.2, 21], "atoms from AlH(CH3)2 alone, in one dose after a long exposure of the clean face": [0, 0, 0, 0.22, 3.3, 38, 320], "where_the_layer_swings_from_cycle_to_cycle_so_that_the_last_ones'_mean_is_given": "325 °C", "C left in broken ligands by its first dose": [0, 0, 0, 0, 0, 0, 0], "at_75_°C_where_the_cycles_give_no_growth": {"left_on_each_nm2": {"Al(CH3)*": 7.9, "Rh(CO)2*": 3.5, "H*": 0.33, "CO*": 0.071}, "most_limiting_step": "Rh(CO)* → Rh* + CO*, in the dose and purge of AlH(CH3)2. Its barrier on the bare face is 0.38 eV. Made ten times faster both ways, it raises the growth a few cycles later from 0.065 to 0.22, the most of 18 tried that pile up no residue. Over the last 20 of 200 more cycles the mean growth is 0.23 with that haste, and 0.064 without. It makes a bare adatom, which real growth may not need."}}, "optB88-vdW": {"outcomes": {"50 °C": "no growth of RhAl, with solid C favoured", "75 to 250 °C": "self-limited growth, off the film's composition, with solid C favoured", "275 °C": "growth, off the film's composition, with solid C favoured; the co-reactant by itself, from the clean face, goes on depositing its own metal", "300 °C": "growth, with solid C favoured; the co-reactant by itself, from the clean face, goes on depositing its own metal", "325 °C": "unlimited growth, with solid C favoured; a dose converts or removes nearly all of the main solid within reach, so the amounts may depend on that assumed depth; the co-reactant by itself, from the clean face, goes on depositing its own metal", "350 to 400 °C": "unlimited growth, off the film's composition, with solid C favoured; a dose converts or removes nearly all of the main solid within reach, so the amounts may depend on that assumed depth; the co-reactant by itself, from the clean face, goes on depositing its own metal", "425 to 650 °C": "unlimited growth, off the film's composition, with solid C favoured; the co-reactant by itself, from the clean face, goes on depositing its own metal"}, "°C": [100, 150, 200, 250, 300, 350, 400], "Rh in a cycle": [3.1, 19, 17, 17, 27, 84, 110], "Al in a cycle": [0.71, 0.46, 0.52, 2.3, 27, 270, 1500], "Rh from the precursor alone, with no sink for its carbon": [0, 0, 0, 0.059, 0.81, 9.0, 70], "Rh from the precursor alone, if its residues can form solids, and its carbon graphite, with no barrier": [0, 0, 0, 0.059, 0.81, 9.0, 70], "atoms from AlH(CH3)2 alone, in one dose after a long exposure of the clean face": [0, 0, 0.081, 1.8, 28, 240, 1400], "still_changing_in_the_last_cycle": "125 °C", "where_the_layer_swings_from_cycle_to_cycle_so_that_the_last_ones'_mean_is_given": "300 °C", "C left in broken ligands by its first dose": [0, 0, 0, 0, 0, 0, 0], "at_50_°C_where_the_cycles_give_no_growth": {"left_on_each_nm2": {"Al(CH3)*": 7.9, "Rh(CO)2*": 3.5}, "most_limiting_step": "Rh(CO)* → Rh* + CO*, in the dose and purge of AlH(CH3)2. Its barrier on the bare face is 0.46 eV. Made ten times faster both ways, it raises the growth a few cycles later from 0.03 to 0.081, the most of 17 tried that pile up no residue. Over the last 20 of 200 more cycles the mean growth is 0.081 with that haste, and 0.031 without. It makes a bare adatom, which real growth may not need."}}, "RPBE": {"outcomes": {"50 °C": "self-limited growth, off the film's composition", "75 to 125 °C": "self-limited growth, off the film's composition, with solid C favoured", "150 °C": "self-limited growth, off the film's composition", "175 to 275 °C": "self-limited growth, off the film's composition, with solid C favoured", "300 to 375 °C": "unlimited growth, off the film's composition, with solid C favoured", "400 to 425 °C": "unlimited growth, with solid C favoured; the co-reactant by itself, from the clean face, goes on depositing its own metal", "450 to 650 °C": "unlimited growth, off the film's composition, with solid C favoured; the co-reactant by itself, from the clean face, goes on depositing its own metal"}, "°C": [100, 150, 200, 250, 300, 350, 400], "Rh in a cycle": [17, 19, 15, 13, 14, 15, 11], "Al in a cycle": [0, 0, 0, 0, 0.054, 0.84, 9.1], "Rh from the precursor alone, with no sink for its carbon": [0.018, 0, 0.045, 0.58, 5.1, 29, 100], "Rh from the precursor alone, if its residues can form solids, and its carbon graphite, with no barrier": [0.018, 0, 0.045, 0.58, 5.1, 29, 100], "atoms from AlH(CH3)2 alone, in one dose after a long exposure of the clean face": [0, 0, 0, 0, 0.071, 7.3], "still_changing_in_the_last_cycle": "200 to 225 °C", "C left in broken ligands by its first dose": [0, 0, 0, 0, 0, 0, 0]}, "rev-vdW-DF2, if every adsorbate crowds every other": {"50 °C": "self-limited growth, off the film's composition", "75 to 200 °C": "no growth of RhAl", "225 to 250 °C": "self-limited growth, off the film's composition", "275 °C": "self-limited growth, off the film's composition, with solid C favoured", "300 °C": "self-limited growth, with solid C favoured", "325 to 350 °C": "unlimited growth; the co-reactant by itself, from the clean face, goes on depositing its own metal", "375 to 400 °C": "unlimited growth, off the film's composition; a dose converts or removes nearly all of the main solid within reach, so the amounts may depend on that assumed depth; the co-reactant by itself, from the clean face, goes on depositing its own metal", "425 to 650 °C": "unlimited growth, off the film's composition; the co-reactant by itself, from the clean face, goes on depositing its own metal"}, "rev-vdW-DF2, if a metal atom can join or leave the film with one halogen, as at a kink": {"50 to 75 °C": "no growth of RhAl, with solid C favoured", "100 °C": "self-limited growth, with solid C favoured", "125 to 250 °C": "self-limited growth, off the film's composition, with solid C favoured", "275 to 300 °C": "growth, with solid C favoured; the co-reactant by itself, from the clean face, goes on depositing its own metal", "325 to 375 °C": "unlimited growth, off the film's composition, with solid C favoured; a dose converts or removes nearly all of the main solid within reach, so the amounts may depend on that assumed depth; the co-reactant by itself, from the clean face, goes on depositing its own metal", "400 to 650 °C": "unlimited growth, off the film's composition, with solid C favoured; the co-reactant by itself, from the clean face, goes on depositing its own metal"}}, "one_simulated_cycle": {"about": "Cycle 100 of rev-vdW-DF2's simulation at 175 °C, on each nm². Only the largest amounts are given.", "doses": [{"dose": "[RhCl(CO)2]2", "gases_given_off_less_taken_up": {"CO(g)": 32, "[RhCl(CO)2]2(g)": -8.0, "Al(CH3)2Cl(g)": 2.5, "Al(CH3)Cl2(g)": 1.3, "CH4(g)": 0.89, "C2H2(g)": 0.32, "RhCl(CO)2(g)": -0.16}, "left_after_its_purge": {"C2*": 3.9, "AlCl3*": 3.1, "Cl*": 1.3, "Rh*": 0.068, "RhCl(CO)*": 0.058}, "change_in_solids": {"Rh(s)": 15, "RhAl(s)": 0.88}}, {"dose": "AlH(CH3)2", "gases_given_off_less_taken_up": {"[AlH(CH3)2]2(g)": -6.8, "Al(CH3)2Cl(g)": 6.8, "H2(g)": 6.0, "CH4(g)": 2.7, "Al(CH3)Cl2(g)": 2.0, "Al(CH3)3(g)": 1.0, "AlH(CH3)2(g)": -0.79}, "left_after_its_purge": {"Al(CH3)*": 7.9, "C2*": 4.0, "Rh*": 0.068}, "change_in_solids": {"Rh(s)": 0.035, "RhAl(s)": 0.023}}]}, "simulated_window_up_to_400_°C": {"rev-vdW-DF2": "none", "r²SCAN+rVV10": "none", "optB88-vdW": "none", "RPBE": "none", "agreement": "No functional has one.", "rev-vdW-DF2, if every adsorbate crowds every other": "none", "rev-vdW-DF2, if a metal atom can join or leave the film with one halogen, as at a kink": "none", "self-limited growth, without the window's other conditions": {"rev-vdW-DF2": "100 to 250 °C", "r²SCAN+rVV10": "100 to 300 °C", "optB88-vdW": "75 to 250 °C", "RPBE": "50 to 275 °C"}}}